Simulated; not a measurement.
{"film": "RhAl", "face": "RhAl(110)", "precursor": "RhCp(CO)2", "co_reactants": ["AlI3", "H2"], "abbreviations": {"CpH": "cyclopentadiene, C5H6", "Cp": "cyclopentadienyl, C5H5"}, "about": "A calculated cycle of thermal atomic layer deposition (ALD), in growth on one face of the film itself, so it says nothing of nucleation on another material. Its values are calculated, and use a measurement only where they say so. The precursor and the process may never have been tried, and volatility wasn't calculated. * marks an adsorbed species, (g) a gas and (s) a solid. Formulas show which atoms are joined, and no multiple bonds.", "caveat": "In rev-vdW-DF2's tests of this slab with Cl, CO and an adatom, a finer k-mesh than the energies' moved an energy of adsorption by up to 0.04 eV (2.3%), a wider cell (where the site was the same) by 0.009 eV (0.5%), and more held layers by 0.06 eV (3.7%), where the percentages are of those energies' mean size.", "series": ["Thermal ALD on RhAl(110) with AlI3 and then H2, in which the metal's precursor changes", "Thermal ALD on RhAl(110) from RhCp(CO)2, in which the co-reactant changes", "Thermal ALD from RhCp(CO)2 and AlI3 and then H2, in which the film or its face changes"], "conditions": "RhCp(CO)2 at 10 Pa for 2 s, then AlI3 at 100 Pa for 10 s, then H2 at 100 Pa for 10 s, each followed by 5 s in vacuum. Single AlI3 units are in equilibrium with larger molecules, which are taken to land as such units with no barrier.", "method": {"slab": "The slab was cut from the crystal at rev-vdW-DF2's lattice (a = 2.990 Å), and is 6.4 Å thick, with its lowest 50% of atoms held and Al and Rh outermost. In rev-vdW-DF2 it had the lowest surface energy of 8 endings of 5 low-index faces that aren't polar, each in its smallest cell, at chemical potentials midway between those of the film's equilibria with its two neighbouring solids.", "dft": "Plane-wave PAW DFT in our DFT code. Each adsorbed fragment and each step was calculated alone on a slab about 11 to 14 Å wide. Learned potentials proposed poses and paths, and rev-vdW-DF2 gave the structures and the adsorbates' harmonic vibrations. r²SCAN+rVV10, optB88-vdW and RPBE are single points on those. optB88-vdW is close kin to rev-vdW-DF2, so their agreement shows little. RPBE has no dispersion, and can leave a molecule unbound on those structures, which acts as a false barrier to its landing, so its kinetics means little for bulky precursors.", "network": "The steps were listed by rule: the loss of each ligand, the scissions of small fragments, chosen transfers of H and of ligands, and the ways to volatile products. A step outside that list may be faster. A metal complex or silane that any of our cycles doses is taken only in the pose in which it lands, even where a step makes it on the face. Some have a form that is lower by 0.2 to about 2 eV, so such a step can be far too slow. A larger ligand breaks down only by the one or two routes that a rough search with the learned potential PET-MAD found easiest, and takes H in one order. That choice matters: for one Ru precursor, adding other cycles' carbon fragments cut the growth 7 to 600 times, and the precursor's own deposition thousands of times. The co-reactant by itself runs on all this cycle's steps, which depend on the precursor's ligands, so its own deposit, and whether growth counts as self-limited, can differ greatly between cycles on one face.", "rates": "Harmonic transition-state theory, on the adsorbates' own modes less a saddle's lowest, with those under 50 cm⁻¹ raised to that, and ideal gases with their full entropy. There's no tunnelling, and equivalent paths count once. Diffusion and a molecule's landing in its adsorbed state are assumed to have no barrier. An atom joins or leaves a solid, with no barrier, as a bare adatom. On a flat face a lone one usually lies well above the solid, so the last ligand may leave more easily at a real step or island. A metal atom can also do so with one of the face's O, as at a kink, and in a further run with one halogen. Either can give etching, which may or may not be real. Where DFT's layers of a compound film's own elements, or of Al or Zn, gather into islands, atoms also pass straight between those and the solids, which can speed etching as well as growth, though a step's values are a lone adatom's. Other atoms first have to leave theirs.", "simulation": "Our own mean-field rate equations, with 15 sites a nm² and nothing fitted to measurements, ran from the clean face for up to 100 cycles. Residues can go on building up for thousands, so even a growth that isn't marked as still changing may later fall, or stop. By-products never return, one with a metal, Si or B but no C or H leaves no faster than its vapour pressure in that functional allows (where it isn't also a reactant, and the calculated solids and 100 Pa of O2 can make it up; RPBE's is often many powers of ten above the others', and can give false etching), and the face keeps its structure. In a cycle, residues stay on top and block the face, and a solid that their chemical potentials favour is only noted. The precursor was also run by itself, on the steps that all its cycles on this face share, and once more with its metal's carbides, nitrides, oxides and phosphides free to grow and one atomic layer of the film within reach. Any carbon of its own can also become graphite, with no barrier, in a third such run, and in no other. In those three its own O, and its N except on a nitride, are crowded as its other fragments are. No other solid has a surface of its own, so the model can miss the growth of an oxide that ends a real window. The cycles ended sooner only where they repeated exactly, or were very slow to integrate. Any others are marked as still changing if their deposit varied by over 5% plus 0.005 atoms a nm² in the last 30, unless they swing. A swing's mean can depend on the time steps. The metal and each calculated compound of the film's two elements can grow, with no barrier to nucleation or to mixing, though a bare metal atom reaches a compound only through its pure solid, and one atomic layer of the earlier film can react in each cycle, or in the whole of a reactant's run by itself. Many windows rest on that depth. Bare foreign adatoms that are under 1e-20 a site name no solid, unless the face also holds islands of them, or bare carbon chains.", "crowding": "A fragment's binding weakens as in DFT's layers of it, or of one with the same two or more atoms other than H, and steeply beyond the densest, which a small cell can make too sharp for a large ligand. Any other, and NH3, is raised by the layer's spreading pressure times its van der Waals footprint, and if it's volatile by at most its binding. Any attraction in DFT's layers is left out, unless single atoms gather into islands. A gas with a calculated vapour pressure counts as volatile above 1e-4 Pa, a sharp switch that can itself start or stop the growth. Only this cycle's own layers lend their curves, so another cycle on this face may crowd the same fragment differently. A molecule that may lie on top of the layer takes almost no room, so one that evaporates slowly can pile up past a layer. A metal complex's saddle is raised as its reactants are, and any other by the mean of its two sides. There are no hydrogen bonds between unlike species, so NH3 and H2O are hindered too much. In 5678 of our rev-vdW-DF2 calculations of a fragment or a saddle in a layer of another, made after this rule was chosen, the mean rise was 0.52 eV, and 0.80 eV by this rule, whose mean error was 0.50 eV (77% of the rises' mean size). 40% of those layers were of O, CO, Cl or F, and 75% on pure metals. A full layer can jam, since a step's products need their whole size in it, which can give a false lack of growth. Growth can be very sensitive to those sizes: making one residue 7% smaller cut one cycle's a hundredfold, and giving fragments that differ only in H their own sizes, in place of one, moved some onsets by over 200 K, in several functionals alike. The model also assumes that H crowds only H, that bare metal atoms crowd only each other, that a co-reactant's own O, N, halogen, Si, B, Al or Zn species crowd only each other (but for O beside a halide or oxide precursor), and that all the rest crowd each other. In DFT's layers those groups do crowd each other. The assumption stands in for a real layer's defects and for reactions on top of it, so the groups' amounts can add up to more than a real face holds. One further run has a single group. Where a layer was calculated in two cells, and its lone fragment binds more strongly in the wider one than in the narrower, that gain is left out, as is any smaller repulsion."}, "checks_against_measurements": ["This model missed our pass mark against published processes (70% of each outcome right, and temperatures within 50 K, better than guessing their median and 75% in order). So did an earlier version, whose cases guided its changes. It ran at its own doses, on flat faces, and is fitted to no case, but wasn't built blind to any. Growth counted, self-limited or not, at any temperature that the paper tried, unless one foreign solid stayed favoured. The figures are rev-vdW-DF2's. Its new cases are too few for a pass. Of 6 processes that grew the metal, it grew it in 3, but all of those are just old cases with one more dose. In 6 that grew an oxide or a nitride, it grew no metal, but nothing else either. For 7 precursors, its temperatures of decomposition were a mean 219 K from the published ones (42% of the absolute temperature; +162 K with its sign), or 120 K (23%; +40 K) if their carbon can become graphite, against 85 K for guessing their median. Many of the published ones are only upper bounds, and one is disputed. On the old cases, which are no test of the changes, it grew the metal in 19 of the 24 that did (RPBE in 4, and rev-vdW-DF2 in 2 if every adsorbate crowds every other), and wrongly in 3 of the 11 that didn't. It was off by 78 K (16%; +58 K) in 18 lowest reported temperatures of growth, against 47 K for guessing, and by 267 K (50%; +255 K) in 8 of decomposition, or 126 K (24%; +37 K) with graphite, against 86 K. Temperatures outside 50 to 650 °C count as those ends, and without graphite 9 of the 15 precursors didn't decompose below 650 °C. Most of the processes that grew the metal burn the ligands of Ru, Rh or Ir, and none confirms the model's growth from a chloride, or of a silicide or an aluminide.", "Against the tabulated enthalpies of 26 whole reactions of 12 precursors (halides, carbonyls and RuO₄), for each molecule of precursor, the mean absolute error was 1.57 eV (47% of the mean size) in rev-vdW-DF2, 1.59 (47%) in r²SCAN+rVV10, 1.94 (57%) in optB88-vdW and 1.76 (52%) in RPBE. Every one was too far uphill in every method, so the methods' spread doesn't show this error. VASP repeated three of them in all but RPBE, and was a further 0.05 to 0.36 eV uphill (2% to 13% of the error). In rev-vdW-DF2, 93 differences between them of over 0.3 eV (5.1 on average) were 15% off, and 95% had the right sign. So rev-vdW-DF2 missed our pass mark (0.5 eV and 15%). For 3 that burn two precursors' ligands, the mean absolute error was 5.53 eV (8.9% of the mean size) in rev-vdW-DF2, 4.46 (7.1%) in r²SCAN+rVV10, 5.67 (9.1%) in optB88-vdW and 4.88 (7.8%) in RPBE. So rev-vdW-DF2 missed our pass mark (the same).", "Against 15 barriers of small molecules on Ru, Rh, Ir and NiAl, derived from measurements (three are those of functionals that match molecular beams, one of them RPBE), the mean absolute error was 0.41 eV (46% of the mean size) in rev-vdW-DF2, 0.50 (55%) in r²SCAN+rVV10, 0.35 (39%) in optB88-vdW and 0.16 (18%) in RPBE. On average rev-vdW-DF2 put the 7 from the gas 0.56 eV (77%) too low, the 5 splittings on the surface 0.29 eV (31%) too low and the 3 recombinations 0.28 eV (22%) too high. In rev-vdW-DF2, 29 differences between them of over 0.2 eV (0.87 on average) were 58% off, and 86% had the right sign. So rev-vdW-DF2 missed our pass mark (0.2 eV and 25%, with differences under 50% off and 85% right in sign). RPBE met it. Trends between faces are barely tested. No measured case had a halogen, a precursor or a large ligand, or was on Mo or a silicide.", "Against 9 binding energies of H, O and small molecules on Ru, Rh and Ir, derived from measurements, the mean absolute error was 0.33 eV (29% of the mean size) in rev-vdW-DF2, 0.49 (43%) in r²SCAN+rVV10, 0.33 (29%) in optB88-vdW and 0.29 (25%) in RPBE. In rev-vdW-DF2, all of them were too strong. RPBE's error is mostly that of NH₃ and two alkanes, which it binds too weakly or not at all. In rev-vdW-DF2, 7 differences between them of over 0.2 eV (0.61 on average) were 25% off, and 100% had the right sign. So rev-vdW-DF2 missed our pass mark (0.2 eV and 25%, with differences under 50% off and 85% right in sign). Trends between faces are barely tested. No measured case had a halogen, a precursor or a large ligand, or was on Mo or a compound."], "this_network": {"fragments": 90, "steps": {"with a saddle": 118, "with no saddle on their lowest proposed path": 3, "with an estimated top": 3, "dropped, since a fragment of theirs falls apart by itself": 1, "left out for want of a value": 1}, "layers": 15, "left_out": ["AlHI2* → AlI2* + H*"]}, "how_steps_are_given": "Each functional's list is the reaction energy and the barrier (electronic, in eV), and log10 of the rate constant per second at 200, 300 and 400 °C. All are for the bare face, and count from reactants that lie apart, so crowding changes them. A rate is the constant times each reactant's coverage, and a landing's is for one site at its dose's pressure. The bonds and the prefactor are rev-vdW-DF2's, and the prefactor goes with the electronic barrier at 300 °C. The lists of fastest steps rank only scissions, chosen transfers and desorption, and not additions or most other reverse steps, which may be faster.", "cycle": {"simulation": "rev-vdW-DF2's at 275 °C", "outcome": "self-limited growth", "its last cycle's balance for each Rh atom, to two figures, without traces but with side reactions, which an endless supply of gas can make huge": "RhCp(CO)2(g) + AlI3(g) + 0.53 H2(g) → RhAl(s) + 0.99 CpH(g) + 2 CO(g) + 1.5 I2(g)", "doubt": "For its gases to leave at 275 °C, the model's crowding has to weaken their binding: I2's by at least 2.2 eV. On a real face they may stay, or react in another way.", "route": "One closed route along that cycle's net flows, for one unit of RhAl. Others run beside it, so its net reaction needn't be the balance.", "net": {"reaction": "RhCp(CO)2(g) + AlI3(g) + 1/2 H2(g) → RhAl(s) + CpH(g) + 2 CO(g) + 3/2 I2(g)", "electronic energy, and free energy at 200, 300 and 400 °C with each gas at 1 bar, in eV": {"rev-vdW-DF2": [1.95, 0.67, 0.42, 0.17], "r²SCAN+rVV10": [2.13, 0.85, 0.6, 0.35], "optB88-vdW": [2.0, 0.72, 0.47, 0.22], "RPBE": [2.01, 0.73, 0.48, 0.23]}, "agreement": "The functionals agree on the sign at 300 °C, where they differ by up to 0.18 eV, or 37% of its mean size.", "by_other_methods": {"about": "Enthalpy at 298 K, partly from measurement. The gases and the solid's free atoms are in each method, in Gaussians, with rev-vdW-DF2's vibrations. The atoms condense by their elements' measured enthalpies of sublimation (CRC Handbook, 2000), and a compound forms from its elements in rev-vdW-DF2. It has no spin–orbit coupling, whose lowering of a heavy atom would put deposition further downhill. No rate or simulation uses it. Against the tabulated enthalpies of 12 reductions of gaseous halides and oxides by H₂, the mean absolute error was 0.46 eV (20% of the mean size) in ωB97M-V, 0.55 (23%) in ωB97M(2) and 0.35 (15%) in CCSD(T). So ωB97M-V missed our pass mark (0.5 eV and 15%). On the 26 reactions by which the slabs' methods were checked, the mean absolute error was 0.72 eV (21% of the mean size) in ωB97M-V, 0.85 (25%) in ωB97M(2) and 0.32 (9.4%) in CCSD(T). On the 3 that burn ligands, the mean absolute error was 1.68 eV (2.7% of the mean size) in ωB97M-V, 1.68 (2.7%) in ωB97M(2) and 0.32 (2.1%) in CCSD(T) (on the 1 that gave a value). No scored case had Rh or Ir.", "enthalpy_at_25_°C_eV": {"CCSD(T)": 1.74, "ωB97M-V": 1.21, "ωB97M(2)": 2.06}}}, "doses": [{"dose": "RhCp(CO)2", "sum": "RhCp(CO)2(g) → Rh(s) + cyclo[CCCHCHCH]* + 2 CO(g) + H2(g)", "steps": [{"step": "RhCp(CO)2(g) → RhCp(CO)2*", "rev-vdW-DF2": [-2.64, 0.0, 3.7, 3.7, 3.7], "r²SCAN+rVV10": [-2.98, 0.0, 3.7, 3.7, 3.7], "optB88-vdW": [-2.59, 0.0, 3.7, 3.7, 3.7], "RPBE": [-1.05, 0.0, 3.7, 3.7, 3.7]}, {"step": "RhCp(CO)2* → RhCp(CO)* + CO*", "rev-vdW-DF2": [-0.67, 0.26, 10.2, 10.7, 11.0], "r²SCAN+rVV10": [-0.73, 0.23, 10.5, 10.9, 11.2], "optB88-vdW": [-0.7, 0.23, 10.4, 10.9, 11.2], "RPBE": [-0.8, 0.17, 11.1, 11.4, 11.7], "bonds_at_the_saddle": "Rh–C 3.04 Å", "log10_prefactor": 12.9}, {"step": "RhCp(CO)* → Rh(Cp)* + CO*", "rev-vdW-DF2": [-0.04, 0.5, 7.8, 8.7, 9.3], "r²SCAN+rVV10": [-0.06, 0.51, 7.6, 8.5, 9.2], "optB88-vdW": [-0.05, 0.51, 7.6, 8.6, 9.2], "RPBE": [-0.23, 0.5, 7.7, 8.6, 9.3], "bonds_at_the_saddle": "Rh–C 2.92 Å", "log10_prefactor": 13.1}, {"step": "Rh(Cp)* → Rh(cyclo[CCHCHCHCH])* + H*", "rev-vdW-DF2": [0.7, 1.34, -0.3, 1.9, 3.5], "r²SCAN+rVV10": [0.66, 1.36, -0.5, 1.8, 3.4], "optB88-vdW": [0.84, 1.47, -1.7, 0.8, 2.5], "RPBE": [1.01, 1.65, -3.5, -0.7, 1.2], "bonds_at_the_saddle": "C–H 1.64 Å", "log10_prefactor": 13.7}, {"step": "Rh(cyclo[CCHCHCHCH])* → Rh* + cyclo[CCHCHCHCH]*", "rev-vdW-DF2": [0.59, 0.68, 6.0, 7.2, 8.0], "r²SCAN+rVV10": [0.71, 0.74, 5.3, 6.6, 7.6], "optB88-vdW": [0.45, 0.59, 6.8, 7.9, 8.7], "RPBE": [0.68, 0.72, 5.5, 6.8, 7.7], "bonds_at_the_saddle": "Rh–C 2.71 Å", "log10_prefactor": 13.1}, {"step": "cyclo[CCHCHCHCH]* → cyclo[CCCHCHCH]* + H*", "rev-vdW-DF2": [-0.15, 0.58, 8.2, 9.1, 9.8], "r²SCAN+rVV10": [-0.29, 0.52, 8.9, 9.7, 10.3], "optB88-vdW": [-0.07, 0.65, 7.5, 8.5, 9.3], "RPBE": [-0.25, 0.49, 9.2, 10.0, 10.5], "bonds_at_the_saddle": "C–H 1.59 Å", "log10_prefactor": 14.2}, {"step": "CO* → CO(g)", "times": "2", "rev-vdW-DF2": [1.88, 1.88, -3.6, -0.3, 2.0], "r²SCAN+rVV10": [2.06, 2.06, -5.5, -1.9, 0.7], "optB88-vdW": [1.81, 1.81, -2.9, 0.3, 2.5], "RPBE": [1.52, 1.52, 0.2, 2.9, 4.7], "log10_prefactor": 16.3}, {"step": "2 H* → H2*", "rev-vdW-DF2": [0.47, 0.48, 7.8, 8.9, 9.7], "r²SCAN+rVV10": [0.49, 0.49, 7.6, 8.8, 9.6], "optB88-vdW": [0.45, 0.48, 8.0, 9.1, 9.9], "RPBE": [0.43, 0.45, 8.3, 9.3, 10.0], "bonds_at_the_saddle": "H–H 1.18 Å", "log10_prefactor": 13.2}, {"step": "H2* → H2(g)", "rev-vdW-DF2": [0.52, 0.52, 9.4, 10.3, 10.9], "r²SCAN+rVV10": [0.71, 0.71, 7.3, 8.5, 9.4], "optB88-vdW": [0.41, 0.41, 10.5, 11.2, 11.6], "RPBE": [0.3, 0.3, 11.7, 12.1, 12.5], "log10_prefactor": 14.8}, {"step": "Rh* → Rh(s)", "reaction_energy_eV": {"rev-vdW-DF2": -1.04, "r²SCAN+rVV10": -1.07, "optB88-vdW": -0.93, "RPBE": -0.76}}]}, {"dose": "AlI3", "sum": "Rh(s) + AlI3(g) → RhAl(s) + 3/2 I2(g)", "steps": [{"step": "AlI3(g) → AlI3*", "rev-vdW-DF2": [-3.07, 0.0, 4.6, 4.6, 4.5], "r²SCAN+rVV10": [-3.33, 0.0, 4.4, 4.6, 4.5], "optB88-vdW": [-2.98, 0.0, 4.6, 4.6, 4.5], "RPBE": [-1.58, 0.0, 4.6, 4.6, 4.5]}, {"step": "AlI3* → AlI* + 2 I*, with no saddle by assumption", "note": "Many starts of AlI3* fell apart as they relaxed on the learned potential PET-MAD, so the simulation lets it split and rejoin with no saddle, beside any path that has one. DFT didn't test that.", "reaction_energy_eV": {"rev-vdW-DF2": -0.83, "r²SCAN+rVV10": -0.97, "optB88-vdW": -0.76, "RPBE": -1.03}}, {"step": "AlI* → Al* + I*", "rev-vdW-DF2": [0.01, 0.44, 7.6, 8.4, 9.0], "r²SCAN+rVV10": [0.03, 0.5, 7.0, 7.9, 8.5], "optB88-vdW": [0.09, 0.46, 7.3, 8.2, 8.8], "RPBE": [0.42, 0.71, 4.8, 6.1, 7.0], "bonds_at_the_saddle": "Al–I 2.74 Å", "log10_prefactor": 12.3}, {"step": "Rh(s) + Al* → RhAl(s)", "reaction_energy_eV": {"rev-vdW-DF2": -1.54, "r²SCAN+rVV10": -1.76, "optB88-vdW": -1.51, "RPBE": -1.76}}, {"step": "2 I* → I2(g)", "times": "3/2", "note": "No minimum was found for I2*, whose pieces stand for it.", "rev-vdW-DF2": [4.02, 4.02, -26.6, -19.3, -14.2], "r²SCAN+rVV10": [4.47, 4.47, -31.3, -23.2, -17.5], "optB88-vdW": [3.93, 3.93, -25.6, -18.5, -13.5], "RPBE": [3.08, 3.08, -16.5, -11.0, -7.1], "log10_prefactor": 16.1}]}, {"dose": "H2", "sum": "cyclo[CCCHCHCH]* + 3/2 H2(g) → CpH(g)", "steps": [{"step": "H2(g) → H2*", "times": "3/2", "rev-vdW-DF2": [-0.52, 0.0, 5.8, 5.7, 5.7], "r²SCAN+rVV10": [-0.71, 0.0, 5.8, 5.7, 5.7], "optB88-vdW": [-0.41, 0.0, 5.8, 5.7, 5.7], "RPBE": [-0.3, 0.0, 5.8, 5.7, 5.7]}, {"step": "H2* → 2 H*", "times": "3/2", "rev-vdW-DF2": [-0.47, 0.01, 13.0, 13.1, 13.1], "r²SCAN+rVV10": [-0.49, 0.0, 13.0, 13.1, 13.1], "optB88-vdW": [-0.45, 0.03, 13.0, 13.1, 13.1], "RPBE": [-0.43, 0.02, 13.0, 13.1, 13.1], "bonds_at_the_saddle": "H–H 1.18 Å", "log10_prefactor": 13.2}, {"step": "cyclo[CCCHCHCH]* + H* → cyclo[CCHCHCHCH]*", "rev-vdW-DF2": [0.15, 0.74, 4.5, 6.0, 7.0], "r²SCAN+rVV10": [0.29, 0.8, 3.8, 5.4, 6.5], "optB88-vdW": [0.07, 0.72, 4.7, 6.1, 7.1], "RPBE": [0.25, 0.74, 4.5, 5.9, 6.9], "bonds_at_the_saddle": "C–H 1.59 Å", "log10_prefactor": 12.4}, {"step": "cyclo[CCHCHCHCH]* + H* → (Cp)*", "rev-vdW-DF2": [-0.45, 0.52, 7.6, 8.6, 9.3], "r²SCAN+rVV10": [-0.47, 0.51, 7.7, 8.7, 9.4], "optB88-vdW": [-0.44, 0.57, 7.1, 8.2, 9.0], "RPBE": [-0.54, 0.42, 8.7, 9.5, 10.1], "bonds_at_the_saddle": "C–H 1.75 Å", "log10_prefactor": 13.2}, {"step": "(Cp)* + H* → CpH*", "rev-vdW-DF2": [-0.06, 0.87, 3.2, 4.8, 5.9], "r²SCAN+rVV10": [-0.06, 0.89, 2.9, 4.6, 5.7], "optB88-vdW": [-0.05, 0.92, 2.6, 4.3, 5.5], "RPBE": [-0.08, 0.93, 2.5, 4.2, 5.4], "bonds_at_the_saddle": "C–H 1.58 Å", "log10_prefactor": 12.4}, {"step": "CpH* → CpH(g)", "rev-vdW-DF2": [1.68, 1.68, 0.9, 3.9, 6.0], "r²SCAN+rVV10": [1.94, 1.94, -1.8, 1.6, 4.0], "optB88-vdW": [1.51, 1.51, 2.7, 5.4, 7.2], "RPBE": [0.42, 0.42, 13.0, 13.1, 13.1], "log10_prefactor": 18.7}]}]}, "competing_reactions": {"fastest_steps_of_each_reactant_and_ligand": {"RhCp(CO)2*": [{"step": "RhCp(CO)2* → Rh(CO)2* + (Cp)*", "note": "Its lowest proposed path had no saddle. Any further barrier is the height of a pose on that path over the lowest one.", "rev-vdW-DF2": [-0.41, 0.0, 13.0, 13.1, 13.1], "r²SCAN+rVV10": [-0.38, 0.0, 13.0, 13.1, 13.1], "optB88-vdW": [-0.38, 0.0, 13.0, 13.1, 13.1], "RPBE": [-0.19, 0.22, 12.1, 12.5, 12.8], "log10_prefactor": 13.1}, {"step": "RhCp(CO)2* → RhCp(CO)* + CO*", "values": "as above"}, {"step": "RhCp(CO)2* → Rh(cyclo[CCHCHCHCH])(CO)2* + H*", "rev-vdW-DF2": [-0.09, 0.75, 6.2, 7.4, 8.2], "r²SCAN+rVV10": [-0.18, 0.72, 6.5, 7.6, 8.4], "optB88-vdW": [0.01, 0.88, 4.8, 6.2, 7.2], "RPBE": [0.45, 1.03, 3.3, 4.9, 6.1], "bonds_at_the_saddle": "C–H 1.57 Å", "log10_prefactor": 13.9}, {"step": "RhCp(CO)2* → RhCp(CO)2(g)", "rev-vdW-DF2": [2.64, 2.64, -9.0, -4.2, -0.9], "r²SCAN+rVV10": [2.98, 2.98, -12.6, -7.2, -3.5], "optB88-vdW": [2.59, 2.59, -8.5, -3.8, -0.5], "RPBE": [1.05, 1.05, 7.9, 9.8, 11.0], "log10_prefactor": 19.0}], "AlI3*": [{"step": "AlI3* → AlI* + 2 I*, with no saddle by assumption", "values": "as above"}, {"step": "AlI3* → AlI2* + I*", "note": "Its lowest proposed path had no saddle. Any further barrier is the height of a pose on that path over the lowest one.", "rev-vdW-DF2": [-0.28, 0.0, 12.3, 12.2, 12.2], "r²SCAN+rVV10": [-0.33, 0.0, 12.6, 12.5, 12.4], "optB88-vdW": [-0.25, 0.0, 12.5, 12.4, 12.3], "RPBE": [-0.51, 0.0, 13.0, 13.1, 13.1], "log10_prefactor": 12.2}, {"step": "AlI3* → AlI3(g)", "rev-vdW-DF2": [3.07, 3.07, -14.8, -9.3, -5.5], "r²SCAN+rVV10": [3.33, 3.33, -17.6, -11.6, -7.5], "optB88-vdW": [2.98, 2.98, -13.9, -8.6, -4.9], "RPBE": [1.58, 1.58, 1.0, 3.7, 5.6], "log10_prefactor": 17.6}], "H2*": [{"step": "H2* → 2 H*", "values": "as above"}, {"step": "H2* → H2(g)", "values": "as above"}], "(Cp)*": [{"step": "(Cp)* → cyclo[CCHCHCHCH]* + H*", "rev-vdW-DF2": [0.45, 0.97, 4.0, 5.6, 6.7], "r²SCAN+rVV10": [0.47, 0.98, 3.9, 5.5, 6.7], "optB88-vdW": [0.44, 1.0, 3.7, 5.3, 6.5], "RPBE": [0.54, 0.96, 4.2, 5.7, 6.9], "bonds_at_the_saddle": "C–H 1.75 Å", "log10_prefactor": 14.2}, {"step": "(Cp)* → CHCHCHCHCH*", "rev-vdW-DF2": [0.97, 1.66, -4.2, -1.2, 0.8], "r²SCAN+rVV10": [0.92, 1.71, -4.8, -1.7, 0.5], "optB88-vdW": [0.94, 1.7, -4.7, -1.6, 0.5], "RPBE": [1.18, 1.75, -5.2, -2.1, 0.1], "bonds_at_the_saddle": "C–C 2.14 Å", "log10_prefactor": 13.3}], "CO*": [{"step": "CO* → CO(g)", "values": "as above"}, {"step": "CO* → C* + O*", "rev-vdW-DF2": [1.41, 2.69, -16.0, -11.1, -7.7], "r²SCAN+rVV10": [1.41, 2.88, -17.9, -12.7, -9.0], "optB88-vdW": [1.26, 2.67, -15.8, -10.9, -7.5], "RPBE": [1.98, 3.08, -20.1, -14.5, -10.6], "bonds_at_the_saddle": "C–O 1.78 Å", "log10_prefactor": 12.6}]}, "the_precursor_alone": {"about": "One dose and purge of the precursor on the clean face at 400 °C, in rev-vdW-DF2's simulation.", "gases_given_off_less_taken_up_per_nm2": {"CO(g)": 8.0, "H2(g)": 4.5, "RhCp(CO)2(g)": -4.0}, "left_on_each_nm2": {"cyclo[CCCHCHCH]*": 2.8, "CCHCHCC*": 1.1, "Rh*": 0.51}, "one_of_its_routes": "RhCp(CO)2(g) → Rh(s) + cyclo[CCCHCHCH]* + 2 CO(g) + H2(g)", "steps": [{"step": "RhCp(CO)2(g) → RhCp(CO)2*", "values": "as above"}, {"step": "RhCp(CO)2* → Rh(CO)2* + (Cp)*", "values": "as above"}, {"step": "(Cp)* → cyclo[CCHCHCHCH]* + H*", "values": "as above"}, {"step": "cyclo[CCHCHCHCH]* → cyclo[CCCHCHCH]* + H*", "values": "as above"}, {"step": "Rh(CO)2* → Rh(CO)* + CO*", "rev-vdW-DF2": [0.37, 0.65, 6.3, 7.5, 8.4], "r²SCAN+rVV10": [0.34, 0.61, 6.8, 8.0, 8.8], "optB88-vdW": [0.32, 0.63, 6.5, 7.7, 8.5], "RPBE": [0.16, 0.62, 6.7, 7.8, 8.6], "bonds_at_the_saddle": "Rh–C 2.63 Å", "log10_prefactor": 13.3}, {"step": "Rh(CO)* → Rh* + CO*", "rev-vdW-DF2": [0.17, 0.42, 8.1, 8.8, 9.4], "r²SCAN+rVV10": [0.16, 0.38, 8.6, 9.2, 9.7], "optB88-vdW": [0.18, 0.46, 7.7, 8.5, 9.1], "RPBE": [0.15, 0.56, 6.6, 7.6, 8.4], "bonds_at_the_saddle": "Rh–C 2.50 Å", "log10_prefactor": 12.6}, {"step": "CO* → CO(g)", "times": "2", "values": "as above"}, {"step": "2 H* → H2*", "values": "as above"}, {"step": "H2* → H2(g)", "values": "as above"}, {"step": "Rh* → Rh(s)", "values": "as above"}]}, "by_thermodynamics": {"about": "Each reactant's most favourable overall reaction by itself or with the film, whatever its rate, among the calculated solids and this network's gases, by rev-vdW-DF2's free energy at 300 °C.", "RhCp(CO)2": {"reaction": "4/3 RhAl(s) + RhCp(CO)2(g) → 2/3 Al2O3(s) + 7/3 Rh(s) + 23/4 C(s) + 5/4 CH4(g)", "electronic energy, and free energy at 200, 300 and 400 °C with each gas at 1 bar, in eV": {"rev-vdW-DF2": [-7.49, -6.91, -6.79, -6.66], "r²SCAN+rVV10": [-7.96, -7.38, -7.26, -7.13], "optB88-vdW": [-7.91, -7.33, -7.21, -7.09], "RPBE": [-4.88, -4.3, -4.18, -4.06]}, "agreement": "The functionals agree on the sign at 300 °C, where they differ by up to 3.08 eV, or 48% of its mean size."}, "AlI3": "none", "H2": "none"}, "decomposition_in_the_gas": {"method": "Single points in Gaussian bases in our DFT code, on PBE0-D3(BJ) structures, for the single steps that a search with the learned potential OrbMol-v2 found likeliest. Saddles have transition-state theory's rates, and bonds that break without one a ceiling, from rejoining at every collision. The rates are for 10 Pa of the vapour in 100 Pa of N2, and are forward ones alone, so less is lost where the products rejoin. Surfaces, chains and routes of several steps aren't counted, and can be far faster. Against 5 measured rates of silanes' and aluminium alkyls' eliminations at high pressure, the rates were off by a mean factor of 18.1 in ωB97M-V, 19.8 in PBE0-D3(BJ) and 86.0 in r²SCAN-D4. As free-energy barriers, in ωB97M-V, 8 differences between them of over 0.2 eV (0.68 on average) were 29% off, and 100% had the right sign. So ωB97M-V missed our pass mark (tenfold, with differences under 50% off and 85% right in sign). No transition metal's rate was checked, nor the slowing at low pressure. These rates aren't in the simulation.", "RhCp(CO)2": {"fastest_at_400_°C": "RhCp(CO)2 → RhCp(CO) + CO", "log10 of a ceiling on the calculated channels' forward rate per second at 200, 300 and 400 °C": {"ωB97M-V": [-5.1, -1.1, 1.8], "PBE0-D3(BJ)": [-8.3, -3.7, -0.5], "r²SCAN-D4": [-9.8, -5.0, -1.6], "ωB97M(2)": [-7.9, -3.4, -0.2], "CCSD(T)": [-7.0, -2.6, 0.5]}}, "AlI3": {"fastest_at_400_°C": "AlI3 → AlI2 + I", "log10 of a ceiling on the calculated channels' forward rate per second at 200, 300 and 400 °C": {"ωB97M-V": [-21.0, -15.3, -11.3], "PBE0-D3(BJ)": [-20.9, -15.2, -11.2], "r²SCAN-D4": [-20.4, -14.8, -10.9], "ωB97M(2)": [-22.0, -16.1, -12.0], "CCSD(T)": [-21.9, -16.1, -12.0]}, "notes_on_the_results": {"doubts": ["The splitting of Al2I6 isn't counted as decomposition. In ωB97M-V, 14.1% of the formula units in 10 Pa are single AlI3 at 100 °C, and 100% at 400 °C. The total lacks their reactions with each other, and the oligomers' own channels."]}}, "H2": {"fastest_at_400_°C": "H2 → 2 H", "log10 of a ceiling on the calculated channels' forward rate per second at 200, 300 and 400 °C": {"ωB97M-V": [-39.8, -31.6, -25.8], "PBE0-D3(BJ)": [-38.0, -30.1, -24.5], "r²SCAN-D4": [-39.4, -31.3, -25.6], "ωB97M(2)": [-39.8, -31.6, -25.8], "CCSD(T)": [-40.2, -31.9, -26.1]}}}}, "simulated_growth": {"about": "Simulated every 25 °C. Growth is the metal's atoms a nm² in the last cycle, and counts from 0.15. It's unlimited, as in chemical vapour deposition, if it's over 30 or if a dose of the precursor by itself still deposits over a quarter as much after 200 to 1,900 s of it, on the shared steps, which lack any traps or routes that this cycle's add. That deposit may then still be changing, by tenfold or more. What one reactant deposits otherwise is named at about that share, and etching is a net loss of the metal. Such rates assume an endless supply of gas. Self-limited growth needn't be saturated, since the cycle may clear the residues that stop a reactant by itself. A window is where growth is self-limited, the metal's share of the deposit is within 9 at.% of the film's, the precursor doesn't go on depositing with its residues, and no foreign solid is named. One is named only if it's favoured at the end of every dose (in unlimited growth, of the precursor's), among the elements and the incomplete set of compounds, nearly all binary, that were calculated. The face also has to hold over one atom a nm² of each of its foreign elements, even if only in whole ligands, so a solid may be favoured within a window too. Of several, the one that gains most for each of its atoms is named, though another may be more stable. Where the cycles swing, and no solid passes that test in all of them, one that passes it in over half of them is named. Wherever growth passed those tests as self-limited, up to five cycles were also run with the precursor's dose 100 times as long, and likewise with that of any co-reactant with Al or Zn. The precursor's part of a deposit is its metal, and that co-reactant's is all the rest. Unless that part was then under 4.5 atoms a nm², or under 7.5 times the usual growth, whole runs followed with the dose 10 and 100 times as long, and one that swings gives its mean. A rise from one length to the next is steep if each usual dose's length adds over 0.15 atoms a nm², and over a quarter of the usual growth. Growth doesn't count as self-limited where that part passes 45 atoms a nm² (80 for the precursor on a metal, with a co-reactant of Si or B, or with one of Al or Zn where the precursor alone deposits under 0.15) with or after a steep rise, even if it then levels off. Where the hundredfold dose gave under 45, but over 13.5 and over 22.5 times the usual growth, a dose 1,000 times as long was run too, which counts only if its own rise is steep. All those runs start from the clean face, which a longer dose can poison sooner, so a rise can be missed. The amounts are given up to 400 °C, and not for the further runs. All four functionals put every checked deposition from a halide, a carbonyl or RuO4 too far uphill, by about half of its enthalpy's mean size, so a lack of growth, or etching, may be false even where they agree.", "doubt": "The precursor's carbon has no sink in the model's main runs, so any that stays shuts the face, and limits the growth by assumption. A lack of deposition by the precursor alone, or a window's upper end, is therefore no sign that it's stable. In the other limit, if its carbon can also become graphite with no barrier, which may be too easy, the precursor alone first goes on depositing at 475 °C in rev-vdW-DF2. Only bare C atoms and chains become graphite, so any other fragments can jam the face, and delay that by over 100 K.", "rev-vdW-DF2": {"°C": [100, 150, 200, 250, 300, 350, 400], "Rh in a cycle": [1.7, 1.3, 4.0, 4.0, 4.0, 4.0, 4.1], "Al in a cycle": [0.079, 1.3, 4.0, 4.0, 4.0, 4.0, 4.1], "Rh from the precursor alone, with no sink for its carbon": [0.0053, 0.014, 0, 0, 0, 0, 0], "Rh from the precursor alone, if its residues can form solids, and its carbon graphite, with no barrier": [0.0053, 0.014, 0, 0, 0, 0, 0], "C left in broken ligands by its first dose": [0.045, 2.4, 19, 20, 20, 20, 20], "at_75_°C_where_the_cycles_give_no_growth": {"left_on_each_nm2": {"I*": 6.0, "Rh(Cp)*": 1.6, "RhCp(CO)*": 1.6, "H*": 0.44}, "most_limiting_step": "The face is still slowly filling with C, of which the doses remove less than they bring."}}, "r²SCAN+rVV10": {"outcomes": {"50 to 75 °C": "no growth of RhAl, with solid Al2O3 favoured", "100 to 125 °C": "self-limited growth, off the film's composition, with solid Al2O3 favoured", "150 to 200 °C": "self-limited growth, off the film's composition", "225 to 650 °C": "self-limited growth"}, "°C": [100, 150, 200, 250, 300, 350, 400], "Rh in a cycle": [0.49, 2.3, 4.0, 4.1, 4.0, 4.0, 4.0], "Al in a cycle": [0, 0.1, 2.1, 4.1, 4.0, 4.0, 4.0], "Rh from the precursor alone, with no sink for its carbon": [0, 0.029, 0, 0, 0, 0, 0], "Rh from the precursor alone, if its residues can form solids, and its carbon graphite, with no barrier": [0, 0.029, 0, 0, 0, 0, 0], "still_changing_in_the_last_cycle": "50 °C", "C left in broken ligands by its first dose": [0.5, 2.1, 14, 20, 20, 20, 20], "at_75_°C_where_the_cycles_give_no_growth": {"left_on_each_nm2": {"I*": 6.0, "H*": 4.7, "RhCp(CO)*": 2.3, "Rh(Cp)*": 0.75}, "most_limiting_step": "The face is still slowly filling with C, of which the doses remove less than they bring."}}, "optB88-vdW": {"°C": [100, 150, 200, 250, 300, 350, 400], "Rh in a cycle": [0, 0.048, 1.8, 4.0, 4.0, 4.0, 4.2], "Al in a cycle": [0, 0.048, 1.7, 4.0, 4.0, 4.0, 4.2], "Rh from the precursor alone, with no sink for its carbon": [0, 0.0097, 0.0089, 0, 0, 0, 0], "Rh from the precursor alone, if its residues can form solids, and its carbon graphite, with no barrier": [0, 0.0097, 0.0089, 0, 0, 0, 0], "C left in broken ligands by its first dose": [0.0078, 0.15, 2.9, 19, 20, 20, 20], "at_150_°C_where_the_cycles_give_no_growth": {"left_on_each_nm2": {"I*": 4.9, "Rh(Cp)*": 3.9, "RhI3*": 0.39}, "most_limiting_step": "Rh(Cp)* → Rh(cyclo[CCHCHCHCH])* + H*, in the dose and purge of AlI3. Its barrier on the bare face is 1.47 eV. Made ten times faster both ways, it raises the growth a few cycles later from 0.048 to 0.41, the most of 9 tried that pile up no residue. Over the last 20 of 200 more cycles the mean growth is 0.41 with that haste, and 0.049 without."}}, "RPBE": {"outcomes": {"50 to 200 °C": "no growth of RhAl", "250 °C": "self-limited growth, with solid C favoured", "275 to 475 °C": "self-limited growth", "500 to 550 °C": "self-limited growth, with solid C favoured", "575 to 650 °C": "self-limited growth"}, "°C": [100, 150, 200, 250, 300, 350, 400], "Rh in a cycle": [0, 0, 0.025, 0.77, 2.9, 2.8, 2.9], "Al in a cycle": [0, 0, 0.025, 0.76, 2.9, 2.8, 2.9], "Rh from the precursor alone, with no sink for its carbon": [0, 0, 0, 0.0091, 0, 0, 0], "Rh from the precursor alone, if its residues can form solids, and its carbon graphite, with no barrier": [0, 0, 0, 0.0091, 0, 0, 0.0072], "C left in broken ligands by its first dose": [0.0066, 0.12, 0.48, 1.8, 11, 15, 15], "at_200_°C_where_the_cycles_give_no_growth": {"left_on_each_nm2": {"I*": 4.0, "Rh(Cp)*": 2.8}, "most_limiting_step": "Rh(Cp)* → Rh(cyclo[CCHCHCHCH])* + H*, in the dose and purge of AlI3. Its barrier on the bare face is 1.65 eV. Made ten times faster both ways, it raises the growth a few cycles later from 0.025 to 0.21, the most of 11 tried that pile up no residue. Over the last 20 of 200 more cycles the mean growth is 0.21 with that haste, and 0.025 without."}}, "rev-vdW-DF2, if every adsorbate crowds every other": {"50 to 125 °C": "no growth of RhAl", "150 to 300 °C": "self-limited growth, off the film's composition", "325 to 650 °C": "self-limited growth"}, "rev-vdW-DF2, if a metal atom can join or leave the film with one halogen, as at a kink": {"50 to 75 °C": "no growth of RhAl, with solid Al2O3 favoured", "100 °C": "self-limited growth, off the film's composition, with solid Al2O3 favoured", "125 °C": "self-limited growth, off the film's composition", "150 to 650 °C": "self-limited growth"}}, "one_simulated_cycle": {"about": "Cycle 14 of rev-vdW-DF2's simulation at 275 °C, on each nm². Only the largest amounts are given.", "doses": [{"dose": "RhCp(CO)2", "gases_given_off_less_taken_up": {"CO(g)": 8.0, "RhCp(CO)2(g)": -4.0, "H2(g)": 4.0, "CpH(g)": 0.005}, "left_after_its_purge": {"cyclo[CCCHCHCH]*": 4.0, "I*": 1.8, "RhI3*": 1.4, "Rh*": 0.2}, "change_in_solids": {"Rh(s)": 3.5}}, {"dose": "AlI3", "gases_given_off_less_taken_up": {"I2(g)": 5.9, "AlI3(g)": -4.0}, "left_after_its_purge": {"cyclo[CCCHCHCH]*": 4.0, "I*": 2.7, "RhI3*": 1.2}, "change_in_solids": {"RhAl(s)": 4.0, "Rh(s)": -3.5}}, {"dose": "H2", "gases_given_off_less_taken_up": {"H2(g)": -6.1, "CpH(g)": 3.9, "HI(g)": 0.11, "cyclo[CH2CH2CH2CHCH](g)": 0.056, "I2(g)": 0.025}, "left_after_its_purge": {"I*": 2.6, "RhI3*": 1.2}, "change_in_solids": {}}]}, "simulated_window_up_to_400_°C": {"rev-vdW-DF2": "150 to 400 °C", "r²SCAN+rVV10": "225 to 400 °C", "optB88-vdW": "175 to 400 °C", "RPBE": "225 and 275 to 400 °C", "agreement": "All have one, and share 225 and 275 to 400 °C.", "rev-vdW-DF2, if every adsorbate crowds every other": "325 to 400 °C", "rev-vdW-DF2, if the steps whose tops weren't found have no barrier": "150 to 400 °C", "rev-vdW-DF2, if a metal atom can join or leave the film with one halogen, as at a kink": "150 to 400 °C", "what the precursor's own deposition leaves of each window if its carbon can also become graphite with no barrier": {"rev-vdW-DF2": "150 to 400 °C", "r²SCAN+rVV10": "225 to 400 °C", "optB88-vdW": "175 to 400 °C", "RPBE": "225 and 275 to 400 °C"}, "caveat": "Within rev-vdW-DF2's window, a long dose of the precursor by itself favours solid C. It might go on decomposing on that solid, which the model can't show, so a real window may end far lower.", "solids_within_a_cycle": "At 275 °C rev-vdW-DF2 favours solid C after RhCp(CO)2, by 1.51 eV an atom; and C after AlI3, by 1.66 eV an atom. The model keeps such atoms on top, for another dose to remove, so a real film may be less pure, or that solid.", "self-limited growth, without the window's other conditions": {"rev-vdW-DF2": "100 to 400 °C", "r²SCAN+rVV10": "100 to 400 °C", "optB88-vdW": "175 to 400 °C", "RPBE": "225 to 400 °C"}}}